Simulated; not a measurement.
{"series": "Ge in the voids of amorphous equal alloys of Ru", "what_changes": "the other metal", "about": "These values are gathered from the members' own records, and the series may have further members that aren't given here. A pair of members is compared in the methods that have both. The methods disagree on it if two put it in opposite orders, each by more than any stated margin, and it's otherwise too close to tell if one is within that margin. Signs are counted likewise. A percentage is null where the mean size is within the margin. Agreement between methods doesn't show that they're right.", "quantities": [{"quantity": "the mean solution energy of an extra atom that was put into a void, against its element, in eV", "methods_and_checks": ["Plane-wave PAW DFT, on paths that a learned potential proposed, in cells of 100 to 120 atoms that learned potentials quenched. The other methods are single points on them, and PBEsol's and RPBE's are scaled to their own volumes. This missed its check. In 16 scored cases in glasses of metals alone, the main method's mean barrier was on average 48% from the measured activation energy of diffusion (Hahn et al., 1987; Dörner and Mehrer, 1991; Sharma et al., 1994; Faupel et al., 2003; Rigoni et al., 2024), and too low in all, where our mark was 20%. So these single hops' barriers and rates shouldn't be taken for those of long-range diffusion. Changes between guests in one glass were off by a mean of 0.18 eV, or 65% of their measured size, and 8 of the 8 over 0.3 eV had the right sign. Ag's mean barrier in CuZr was 32% over a doubtful measurement that we had set aside beforehand. No solution energy was checked. Sites differ, so in nitrides and carbides a case's mean solution energy has a standard error of about 0.24 eV (34% of its typical size), and its mean barrier one of 0.23 eV (18%). In other hosts those are 0.16 eV (26%) and 0.18 eV (16%)."], "members": [{"member": "amorphous Ru₅₀Ti₅₀", "note": "5 of 6 places gave a value. In 2 of 6 places it took a host atom's site.", "r²SCAN": -0.53, "PBEsol": -0.77, "RPBE": -0.5}, {"member": "amorphous Ru₅₀Zr₅₀", "note": "In 1 of 6 places it took a host atom's site.", "r²SCAN": -1.1, "PBEsol": -1.26, "RPBE": -0.99}, {"member": "amorphous Ru₅₀Ta₅₀", "note": "In 1 of 6 places it took a host atom's site.", "r²SCAN": -0.38, "PBEsol": -0.51, "RPBE": -0.3}], "agreement": {"margin": 0.05, "all methods": {"on_each_member's_sign": {"agree": 3, "disagree": 0}, "on_each_pair's_order": {"agree": 3, "disagree": 0}}, "PBEsol against r²SCAN": {"on_each_member's_sign": {"agree": 3, "disagree": 0}, "on_each_pair's_order": {"agree": 3, "disagree": 0}, "mean_difference": -0.177, "mean_absolute_difference_as_percent_of_the_mean_size": 26.4, "mean_absolute_difference_in_changes_between_members_as_percent_of_their_mean_size": 15.3}, "RPBE against r²SCAN": {"on_each_member's_sign": {"agree": 3, "disagree": 0}, "on_each_pair's_order": {"agree": 3, "disagree": 0}, "mean_difference": 0.0733, "mean_absolute_difference_as_percent_of_the_mean_size": 10.9, "mean_absolute_difference_in_changes_between_members_as_percent_of_their_mean_size": 11.1}}}, {"quantity": "the mean barrier of the lowest single hop that was found from where it came to rest, in eV", "methods_and_checks": ["Plane-wave PAW DFT, on paths that a learned potential proposed, in cells of 100 to 120 atoms that learned potentials quenched. The other methods are single points on them, and PBEsol's and RPBE's are scaled to their own volumes. This missed its check. In 16 scored cases in glasses of metals alone, the main method's mean barrier was on average 48% from the measured activation energy of diffusion (Hahn et al., 1987; Dörner and Mehrer, 1991; Sharma et al., 1994; Faupel et al., 2003; Rigoni et al., 2024), and too low in all, where our mark was 20%. So these single hops' barriers and rates shouldn't be taken for those of long-range diffusion. Changes between guests in one glass were off by a mean of 0.18 eV, or 65% of their measured size, and 8 of the 8 over 0.3 eV had the right sign. Ag's mean barrier in CuZr was 32% over a doubtful measurement that we had set aside beforehand. No solution energy was checked. Sites differ, so in nitrides and carbides a case's mean solution energy has a standard error of about 0.24 eV (34% of its typical size), and its mean barrier one of 0.23 eV (18%). In other hosts those are 0.16 eV (26%) and 0.18 eV (16%)."], "members": [{"member": "amorphous Ru₅₀Ti₅₀", "note": "5 of 6 places gave a value. In 2 of 6 places it took a host atom's site.", "r²SCAN": 1.02, "PBEsol": 1.11, "RPBE": 0.98}, {"member": "amorphous Ru₅₀Zr₅₀", "note": "In 1 of 6 places it took a host atom's site.", "r²SCAN": 1.18, "PBEsol": 1.17, "RPBE": 1.09}, {"member": "amorphous Ru₅₀Ta₅₀", "note": "In 1 of 6 places it took a host atom's site.", "r²SCAN": 1.32, "PBEsol": 1.3, "RPBE": 1.2}], "agreement": {"margin": 0.05, "all methods": {"on_each_member's_sign": {"agree": 3, "disagree": 0}, "on_each_pair's_order": {"agree": 3, "disagree": 0}}, "PBEsol against r²SCAN": {"on_each_member's_sign": {"agree": 3, "disagree": 0}, "on_each_pair's_order": {"agree": 3, "disagree": 0}, "mean_difference": 0.02, "mean_absolute_difference_as_percent_of_the_mean_size": 3.4, "mean_absolute_difference_in_changes_between_members_as_percent_of_their_mean_size": 36.7}, "RPBE against r²SCAN": {"on_each_member's_sign": {"agree": 3, "disagree": 0}, "on_each_pair's_order": {"agree": 3, "disagree": 0}, "mean_difference": -0.0833, "mean_absolute_difference_as_percent_of_the_mean_size": 7.1, "mean_absolute_difference_in_changes_between_members_as_percent_of_their_mean_size": 26.7}}}, {"quantity": "the mean energy at that hop's top, against the guest's element, in eV", "methods_and_checks": ["Plane-wave PAW DFT, on paths that a learned potential proposed, in cells of 100 to 120 atoms that learned potentials quenched. The other methods are single points on them, and PBEsol's and RPBE's are scaled to their own volumes. This missed its check. In 16 scored cases in glasses of metals alone, the main method's mean barrier was on average 48% from the measured activation energy of diffusion (Hahn et al., 1987; Dörner and Mehrer, 1991; Sharma et al., 1994; Faupel et al., 2003; Rigoni et al., 2024), and too low in all, where our mark was 20%. So these single hops' barriers and rates shouldn't be taken for those of long-range diffusion. Changes between guests in one glass were off by a mean of 0.18 eV, or 65% of their measured size, and 8 of the 8 over 0.3 eV had the right sign. Ag's mean barrier in CuZr was 32% over a doubtful measurement that we had set aside beforehand. No solution energy was checked. Sites differ, so in nitrides and carbides a case's mean solution energy has a standard error of about 0.24 eV (34% of its typical size), and its mean barrier one of 0.23 eV (18%). In other hosts those are 0.16 eV (26%) and 0.18 eV (16%)."], "members": [{"member": "amorphous Ru₅₀Ti₅₀", "note": "5 of 6 places gave a value. In 2 of 6 places it took a host atom's site.", "r²SCAN": 0.5, "PBEsol": 0.34, "RPBE": 0.48}, {"member": "amorphous Ru₅₀Zr₅₀", "note": "In 1 of 6 places it took a host atom's site.", "r²SCAN": 0.08, "PBEsol": -0.09, "RPBE": 0.1}, {"member": "amorphous Ru₅₀Ta₅₀", "note": "In 1 of 6 places it took a host atom's site.", "r²SCAN": 0.94, "PBEsol": 0.79, "RPBE": 0.9}], "agreement": {"margin": 0.05, "all methods": {"on_each_member's_sign": {"agree": 2, "disagree": 1}, "on_each_pair's_order": {"agree": 3, "disagree": 0}}, "PBEsol against r²SCAN": {"on_each_member's_sign": {"agree": 2, "disagree": 1}, "on_each_pair's_order": {"agree": 3, "disagree": 0}, "mean_difference": -0.16, "mean_absolute_difference_as_percent_of_the_mean_size": 31.6, "mean_absolute_difference_in_changes_between_members_as_percent_of_their_mean_size": 2.3}, "RPBE against r²SCAN": {"on_each_member's_sign": {"agree": 3, "disagree": 0}, "on_each_pair's_order": {"agree": 3, "disagree": 0}, "mean_difference": -0.0133, "mean_absolute_difference_as_percent_of_the_mean_size": 5.3, "mean_absolute_difference_in_changes_between_members_as_percent_of_their_mean_size": 7.0}}}]}